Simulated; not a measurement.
{"series": "Co(tmeda)(C2H4)Cl* → Co(tmeda)Cl* + C2H4* (tmeda is tetramethylethylenediamine, C6H16N2), on the clean faces of conductors", "what_changes": "the face", "about": "These values are gathered from the members' own records, and the series may have further members that aren't given here. A pair of members is compared in the methods that have both. The methods disagree on it if two put it in opposite orders, each by more than any stated margin, and it's otherwise too close to tell if one is within that margin. Signs are counted likewise. A percentage is null where the mean size is within the margin. Agreement between methods doesn't show that they're right.", "quantities": [{"quantity": "the reaction's energy, in eV", "methods_and_checks": ["Plane-wave PAW DFT. rev-vdW-DF2 made the structures and vibrations, from starts that learned potentials proposed, and r²SCAN+rVV10, optB88-vdW and RPBE are single points on those structures. optB88-vdW is close kin to rev-vdW-DF2, so their agreement shows little, and RPBE has no dispersion, so it binds large fragments too weakly. A star marks what is adsorbed. Each fragment is alone in its cell on a clean face, where a film that grows is crowded and rough. Energies are electronic, with no zero-point energy unless they say so. Against 9 binding energies of H, O and small molecules on Ru, Rh and Ir, derived from measurements, the mean absolute error was 0.33 eV (29% of the mean size) in rev-vdW-DF2, 0.49 (43%) in r²SCAN+rVV10, 0.33 (29%) in optB88-vdW and 0.29 (25%) in RPBE. In rev-vdW-DF2, all of them were too strong. RPBE's error is mostly that of NH₃ and two alkanes, which it binds too weakly or not at all. In rev-vdW-DF2, 7 differences between them of over 0.2 eV (0.61 on average) were 25% off, and 100% had the right sign. So rev-vdW-DF2 missed our pass mark (0.2 eV and 25%, with differences under 50% off and 85% right in sign). Trends between faces are barely tested. No measured case had a halogen, a precursor or a large ligand, or was on Mo or a compound. In all 26 whole reactions that were checked against tabulated enthalpies (of metal halides, carbonyls and RuO₄), all four methods put the way from the gaseous precursor to the film too far uphill, by a mean 1.6 to 1.9 eV a molecule (47% to 57% of the mean size). Their spread doesn't show this error, and how it's shared among the steps is unknown."], "members": [{"member": "Co(0001)", "note": "Co(tmeda)(C2H4)Cl* changes the cell's moment by +0.6 μB in rev-vdW-DF2, but by +2.7 in r²SCAN+rVV10, so their magnetic states may differ. Co(tmeda)Cl* has a pose 0.29 eV lower in rev-vdW-DF2 that counts as broken, though its Co–Cl distance is only 2.90 Å, so its energy depends on where a bond is taken to end.", "rev-vdW-DF2": -0.58, "r²SCAN+rVV10": -0.61, "optB88-vdW": -0.61, "RPBE": -0.83}, {"member": "CoAl(110)", "note": "Co(tmeda)(C2H4)Cl* has a moment, but r²SCAN+rVV10 would make the whole slab a magnet. So that method ran without spin, and its energy includes rev-vdW-DF2's change with spin, of -0.20 eV. Co(tmeda)(C2H4)Cl* has a pose 0.33 eV lower in rev-vdW-DF2 that counts as broken, though its Co–Cl distance is only 2.91 Å, so its energy depends on where a bond is taken to end. Co(tmeda)Cl* has a moment, but r²SCAN+rVV10 would make the whole slab a magnet. So that method ran without spin, and its energy includes rev-vdW-DF2's change with spin, of -0.22 eV.", "rev-vdW-DF2": -0.56, "r²SCAN+rVV10": -0.78, "optB88-vdW": -0.56, "RPBE": -0.82}], "agreement": {"margin": 0.05, "all methods but RPBE": {"on_each_member's_sign": {"agree": 2, "disagree": 0}, "on_each_pair's_order": {"agree": 0, "disagree": 0, "too_close_to_tell": 1}}, "all methods": {"on_each_member's_sign": {"agree": 2, "disagree": 0}, "on_each_pair's_order": {"agree": 0, "disagree": 0, "too_close_to_tell": 1}}, "r²SCAN+rVV10 against rev-vdW-DF2": {"on_each_member's_sign": {"agree": 2, "disagree": 0}, "on_each_pair's_order": {"agree": 0, "disagree": 0, "too_close_to_tell": 1}, "mean_difference": -0.125, "mean_absolute_difference_as_percent_of_the_mean_size": 21.9, "mean_absolute_difference_in_changes_between_members_as_percent_of_their_mean_size": null}, "optB88-vdW against rev-vdW-DF2": {"on_each_member's_sign": {"agree": 2, "disagree": 0}, "on_each_pair's_order": {"agree": 0, "disagree": 0, "too_close_to_tell": 1}, "mean_difference": -0.015, "mean_absolute_difference_as_percent_of_the_mean_size": 2.6, "mean_absolute_difference_in_changes_between_members_as_percent_of_their_mean_size": null}, "RPBE against rev-vdW-DF2": {"on_each_member's_sign": {"agree": 2, "disagree": 0}, "on_each_pair's_order": {"agree": 0, "disagree": 0, "too_close_to_tell": 1}, "mean_difference": -0.255, "mean_absolute_difference_as_percent_of_the_mean_size": 44.7, "mean_absolute_difference_in_changes_between_members_as_percent_of_their_mean_size": null}}}, {"quantity": "the barrier, as the rise from the reactants to the highest of them, the top and the products, in eV", "methods_and_checks": ["Plane-wave PAW DFT. rev-vdW-DF2 made the structures and vibrations, from starts that learned potentials proposed, and r²SCAN+rVV10, optB88-vdW and RPBE are single points on those structures. optB88-vdW is close kin to rev-vdW-DF2, so their agreement shows little, and RPBE has no dispersion, so it binds large fragments too weakly. A star marks what is adsorbed. Each fragment is alone in its cell on a clean face, where a film that grows is crowded and rough. Energies are electronic, with no zero-point energy unless they say so. Against 15 barriers of small molecules on Ru, Rh, Ir and NiAl, derived from measurements (three are those of functionals that match molecular beams, one of them RPBE), the mean absolute error was 0.41 eV (46% of the mean size) in rev-vdW-DF2, 0.50 (55%) in r²SCAN+rVV10, 0.35 (39%) in optB88-vdW and 0.16 (18%) in RPBE. On average rev-vdW-DF2 put the 7 from the gas 0.56 eV (77%) too low, the 5 splittings on the surface 0.29 eV (31%) too low and the 3 recombinations 0.28 eV (22%) too high. In rev-vdW-DF2, 29 differences between them of over 0.2 eV (0.87 on average) were 58% off, and 86% had the right sign. So rev-vdW-DF2 missed our pass mark (0.2 eV and 25%, with differences under 50% off and 85% right in sign). RPBE met it. Trends between faces are barely tested. No measured case had a halogen, a precursor or a large ligand, or was on Mo or a silicide. In all 26 whole reactions that were checked against tabulated enthalpies (of metal halides, carbonyls and RuO₄), all four methods put the way from the gaseous precursor to the film too far uphill, by a mean 1.6 to 1.9 eV a molecule (47% to 57% of the mean size). Their spread doesn't show this error, and how it's shared among the steps is unknown."], "members": [{"member": "Co(0001)", "note": "On the lowest proposed path DFT couldn't converge this step's saddle, so the barrier is only an estimate, which may be too high or too low. Co(tmeda)(C2H4)Cl* changes the cell's moment by +0.6 μB in rev-vdW-DF2, but by +2.7 in r²SCAN+rVV10, so their magnetic states may differ. Co(tmeda)Cl* has a pose 0.29 eV lower in rev-vdW-DF2 that counts as broken, though its Co–Cl distance is only 2.90 Å, so its energy depends on where a bond is taken to end. The top changes the cell's moment by +0.5 μB in rev-vdW-DF2, but by +3.3 in r²SCAN+rVV10, so their magnetic states may differ.", "rev-vdW-DF2": 0.09, "r²SCAN+rVV10": 0.0, "optB88-vdW": 0.07, "RPBE": 0.0}, {"member": "CoAl(110)", "note": "Co(tmeda)(C2H4)Cl* has a moment, but r²SCAN+rVV10 would make the whole slab a magnet. So that method ran without spin, and its energy includes rev-vdW-DF2's change with spin, of -0.20 eV. Co(tmeda)(C2H4)Cl* has a pose 0.33 eV lower in rev-vdW-DF2 that counts as broken, though its Co–Cl distance is only 2.91 Å, so its energy depends on where a bond is taken to end. Co(tmeda)Cl* has a moment, but r²SCAN+rVV10 would make the whole slab a magnet. So that method ran without spin, and its energy includes rev-vdW-DF2's change with spin, of -0.22 eV. The top has a moment, but r²SCAN+rVV10 would make the whole slab a magnet. So that method ran without spin, and its energy includes rev-vdW-DF2's change with spin, of -0.48 eV. The top has a moment in RPBE that differs from rev-vdW-DF2's by over 2 μB, so that energy may include the slab's own magnetism. ", "rev-vdW-DF2": 0.63, "optB88-vdW": 0.58, "RPBE": 0.12}]}]}